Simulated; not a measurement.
{"formula": "KIrF5", "space_group": "C2/c", "property": "refractive index and optical absorption", "method": {"name": "r²SCAN by independent particles, moved to HSE06's gap, without excitons, local fields, phonons or spin–orbit coupling", "program": "dft", "known_error": "We have no test on magnets, and in our tests on 54 other crystals with direct gaps over 1.2 eV, it missed the refractive index measured below the gap by 3% on average."}, "notes": ["Spin–orbit coupling, which is left out, may change the gap and this spectrum.", "The onsets share the error of HSE06's gap. In our one test on a magnet of a 4d or 5d metal HSE06's gap was about 2 eV wider than the measured one, and in 44 magnetic insulators of 3d metals it missed by 0.7 eV on average.", "The remaining notes are on the crystal's structure and ground state.", "With spin–orbit coupling a gap in r²SCAN is usually too narrow, so it needn't be nearer the real one than the gap without.", "The magnetic orders were compared without spin–orbit coupling, which is strong on Ir, and can change which is lowest.", "r²SCAN can choose the wrong magnetic order, or give one to a crystal that really has none."], "caution": "Some of these results are doubtful; see the notes after them.", "values": {"refractive_index_at_long_wavelengths": 1.64, "electronic_permittivity": 2.68, "refractive_index_at_589_nm": 1.68, "refractive_index_at_589_nm_by_polarisation": {"at 18° from a": 1.66, "along b": 1.67, "at 14° from c": 1.7}, "birefringence_at_long_wavelengths": 0.017, "birefringence_at_589_nm": 0.033, "abbe_number": null, "onset_of_direct_absorption_at_1_per_μm_eV": 2.53, "onset_above_band_gap_eV": 0.03, "onset_of_direct_absorption_at_10_per_μm_eV": 4.07, "direct_absorption_at_589_nm_per_μm": 0, "efficiency_of_an_ideal_solar_cell_0.5_μm_thick_by_direct_absorption_percent": 6.2}, "structure": {"cell": {"a": 7.581, "b": 7.656, "c": 7.387, "beta": 94.11}, "sites": [["K", "4e", 0, 0.4708, 0.25], ["Ir", "4a", 0, 0, 0], ["F", "4e", 0, 0.1026, 0.25], ["F", "8f", -0.0675, 0.2325, 0.9286], ["F", "8f", 0.2453, -0.0579, 0.489]], "relaxed_in": "r²SCAN", "starting_structure": "a calculated one from the Alexandria database"}, "ground_state": {"method": "r²SCAN", "program": "dft", "energy_above_hull_meV_per_atom": 0, "magnetic_order": "antiferromagnetic"}, "notes_on_the_results": {"notes": ["Every transition is moved up by 1.61 eV, which makes the least direct gap 2.50 eV, as in HSE06. That is also its band gap.", "The transition across r²SCAN's least direct gap is forbidden or nearly so: its Kane energy 2|p|²/m is under 0.01 eV. No transition at that point up to 3.0 eV higher has a mean Kane energy of 1 eV.", "The polarisations' onsets lie close together: their spread, from where one reaches 1 per μm to where all do, is 0.04 eV.", "Up to 10 eV, the mean ε₂, smoothed by 0.1 eV, has 6 peaks, of which the lowest in energy and the most prominent are 0.35 at 3.2 eV, 1.0 at 4.2 eV, 3.4 at 5.7 eV and 1.9 at 9.2 eV.", "The mean index rises by 0.0566 from 656 to 486 nm, for an Abbe number of 12.0, which doesn't count, since the crystal absorbs at or near those wavelengths.", "Sunlight (AM1.5G) offers 6.2 mA/cm² above the band gap of 2.50 eV, of which a film 500 nm thick on a mirror, with no reflection at its front, absorbs 3.1. With only the radiative loss of a perfect absorber with that gap, a film's efficiency would be 6.2%. That is as uncertain as the absorption near the edge.", "The shift exceeds the gap that it corrects, so the strength of the absorption near the edge is uncertain. Where that absorption is strong, the index is uncertain too, even at long wavelengths. In a magnet one shift for all transitions is crude, and those within an ion's own shell, which colour many such crystals, are missing. If p, d or f levels of Ir form a band edge, spin–orbit coupling mixes them, which can brighten a weak or forbidden transition, though not one that parity forbids.", "The remaining notes are on the crystal's structure and ground state.", "The crystal's relaxation moved far from the starting structure.", "Without a U, the gap in r²SCAN of a compound with moments on an open d shell can be several times too narrow."]}, "run_times": {"this_property": ["HSE06 single point with band energies (28 atoms, 3×3×3 k-mesh, bands at 8 k-points, spin-polarised): 2.0 min on 16 vCPUs (Intel Xeon).", "r²SCAN single point with independent-particle optics (28 atoms, 96 k-points, 48-point k-mesh for the optics, 231 bands, k·p interpolation between the k-points, spin-polarised): 2.5 min on 16 vCPUs (Intel Xeon).", "r²SCAN single point with independent-particle optics (28 atoms, 96 k-points, 1 k-point for the optics, 57 empty bands, spin-polarised): 64 s on 16 vCPUs (Intel Xeon).", "Together these used 90 vCPU-minutes."]}}